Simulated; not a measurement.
{"formula": "Dy3Cu4Ge4", "space_group": "Immm", "property": "plasma frequency and Fermi velocity", "method": {"name": "r²SCAN", "program": "Our DFT code and BoltzTraP2 26.3.1", "known_error": "In our tests on 28 metals, its plasma frequencies missed the measured ones by 13% in the median and were mostly too high, most of all in the magnets Fe and FeSn, at 1.7 and 2.6 times the measured."}, "notes": ["BoltzTraP2 interpolated the bands from 454 irreducible k-points. The sums over the Fermi surface are at 300 K, without spin–orbit coupling. The plasma frequency is Drude's, unscreened. All electrons are taken to have one mean free path λ, which isn't calculated. Correlations that make electrons heavier are left out.", "The remaining notes are on the crystal's structure and ground state.", "Dy is calculated as trivalent, with its 4f electrons held in the core, so their moment and levels are left out. Its PAW file is pslibrary's, regenerated with an added f projector that was set by agreement with VASP."], "structure": {"cell": {"a": 4.172, "b": 6.606, "c": 13.844}, "sites": [["Dy", "2a", 0, 0, 0], ["Dy", "4j", 0.5, 0, 0.3692], ["Cu", "8l", 0, 0.3111, 0.3313], ["Ge", "4h", 0, 0.1909, 0.5], ["Ge", "4i", 0, 0, 0.2167]], "relaxed_in": "r²SCAN", "starting_structure": "a measured one from the Crystallography Open Database"}, "values": {"plasma_frequency_eV": 3.2, "rms_fermi_velocity_1e5_m_per_s": 6.11, "resistivity_times_mean_free_path_1e-16_ohm_m2": 30.9, "lowest_plasma_frequency_eV": 2.54, "highest_plasma_frequency_eV": 3.91, "resistivity_times_mean_free_path_along_best_axis_1e-16_ohm_m2": 22.3, "resistivity_times_mean_free_path_along_worst_axis_1e-16_ohm_m2": 47.2}, "ground_state": {"method": "r²SCAN", "program": "our DFT code", "energy_above_hull_meV_per_atom": 0, "magnetic_order_without_4f_moments": "none"}, "notes_on_the_results": {"notes": ["The plasma frequency is 3.91 eV along a, 2.98 along b and 2.54 along c, with a root mean square of 3.20. On their own k-mesh, these sums have 0.18 states per eV and atom at the Fermi level.", "The resistivity times λ is 22.3 × 10⁻¹⁶ Ω m² along a, 32.4 along b and 47.2 along c, with a harmonic mean of 30.9."]}, "run_times": {"this_property": ["Our DFT code, r²SCAN single point with band energies, 5 runs (11 atoms, 240 k-points): from 15 s (bands at 77 k-points) to 22 s (bands at 454 k-points) on 16 vCPUs (AMD EPYC), summing to 97 s.", "BoltzTraP2, band interpolation and Boltzmann transport, 3 runs (11 atoms, 4 bands): from 4 s (77 irreducible k-points) to 7 s (454 irreducible k-points) on 4 vCPUs (AMD EPYC), summing to 15 s.", "Together these used 27 vCPU-minutes."]}}